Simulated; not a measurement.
{"formula": "BaAgF6", "space_group": "P-1", "property": "effective masses", "method": {"name": "r²SCAN without spin–orbit coupling or phonons, as the bare bands' conductivity masses, averaged over each edge's carriers at 300 K", "program": "The DFT code and BoltzTraP2 26.3.1", "known_error": "We have no test on magnets or on bands as narrow as its electrons' and holes', whose masses depend strongly on the functional, and whose real carriers often hop as small polarons."}, "notes": ["A carrier's mass is the harmonic mean over directions.", "The distance to the next band is the least at one k-point, among the states within 0.1 eV of the edge.", "The moments are held in their order, which a real crystal may have lost at 300 K. Another order, even of nearly the same energy, can halve or double a heavy mass.", "Values are capped at 50 mₑ. A heavier mass is only rough, and the interpolation's noise can make it far too light.", "The remaining notes are on the crystal's structure and ground state.", "r²SCAN can choose the wrong magnetic order, or give one to a crystal that really has none."], "caution": "Some of these results are doubtful; see the notes after them.", "values": {"electron_mass_mₑ": 9.1, "electron_masses_by_direction_mₑ": {"at 5° from [101]": 4.1, "at 17° from [11−1]": 12, "at 7° from [1−1−1]": "over 50"}, "electron_density_of_states_mass_mₑ": 9.8, "effective_density_of_conduction_states_at_300_K_per_cm3": 7.7e+20, "distance_to_the_next_conduction_band_of_its_spin_eV": 0.29, "hole_mass_mₑ": 25, "hole_masses_by_direction_mₑ": {"at 9° from [011]": 14, "at 26° from a": 25, "at 14° from [11−1]": "over 50"}, "hole_density_of_states_mass_mₑ": 21, "effective_density_of_valence_states_at_300_K_per_cm3": 2.4e+21, "distance_to_the_next_valence_band_of_its_spin_eV": 0.81}, "structure": {"cell": {"a": 4.714, "b": 4.982, "c": 5.074, "alpha": 96.58, "beta": 98.62, "gamma": 98.28}, "sites": [["Ag", "1a", 0, 0, 0], ["Ba", "1h", 0.5, 0.5, 0.5], ["F", "2i", 0.067, 0.7573, 0.6559], ["F", "2i", 0.2308, 0.3328, 0.9407], ["F", "2i", 0.3413, 0.9388, 0.2304]], "relaxed_in": "r²SCAN", "starting_structure": "a calculated one from the Open Quantum Materials Database"}, "ground_state": {"method": "r²SCAN", "program": "dft", "energy_above_hull_meV_per_atom": 0, "magnetic_order": "antiferromagnetic"}, "notes_on_the_results": {"notes": ["Electrons: 4.10 mₑ at 5° from [101], 12.2 at 17° from [11−1] and 210 at 7° from [1−1−1], with a harmonic mean of 9.06. Their density-of-states mass, with all bands and valleys, is 9.77 mₑ. At the edge's own wavevector, the next band of its spin lies 0.36 eV higher. Among the states within 0.1 eV of the edge, that vertical distance falls to about 0.29 eV.", "Holes: 13.6 mₑ at 9° from [011], 24.9 at 26° from a and 160 at 14° from [11−1], with a harmonic mean of 24.9. Their density-of-states mass, with all bands and valleys, is 21.1 mₑ. At the edge's own wavevector, the next band of its spin lies 0.88 eV lower. Among the states within 0.1 eV of the edge, that vertical distance falls to about 0.81 eV.", "The gap of these bands, 0.72 eV, is well under HSE06's, 2.18, so their edges may be other states than the real ones, or have other shapes.", "The magnetic cell is twice as large as the crystal's primitive cell. That folds the bands, so the next band can be the same one, brought from another wavevector.", "The remaining notes are on the crystal's structure and ground state.", "Without a U, the gap in r²SCAN of a compound with moments on an open d shell can be several times too narrow."]}, "run_times": {"this_property": ["r²SCAN single point with band energies, 5 runs (16 atoms, 180 k-points, spin-polarised): from 23 s (bands at 1 k-point) to 63 s (bands at 320 k-points) on 16 vCPUs (AMD EPYC), summing to 4.1 min.", "BoltzTraP2, band interpolation and Boltzmann transport (16 atoms, 8 bands, 396 irreducible k-points): 5 s on 4 vCPUs (AMD EPYC).", "Together these used 66 vCPU-minutes."]}}